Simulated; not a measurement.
{"formula": "MgPd5P", "space_group": "P4/mmm", "property": "barrier to an atom's migration", "of": {"atom": "Mg", "mechanism": "vacancy", "path": "the easiest"}, "method": {"name": "r²SCAN in a supercell, on paths from nudged elastic bands in the learned potential PET-MAD", "program": "The DFT code, with UPET 0.3.1 and ASE 3.30 for the paths", "known_error": ""}, "notes": ["The barrier is the least energy, above the lowest form of one isolated vacancy, at which the hops that were found join into an endless path. The energy to make the vacancy, its binding to other defects, and zero-point motion are left out.", "The supercell has 56 atoms and repeats every 10.4 Å, with the crystal's lattice held. The vacancy is neutral, since the crystal is a metal.", "The potential's own figures, the neighbours at the saddle and the size corrections come from structures that the learned potential PET-MAD relaxed and DFT didn't. The potential was trained on r²SCAN.", "For the vacancy and the saddle, DFT's energy is that of a structure which the potential relaxed and DFT didn't, since DFT's forces on it were already small. Only hops between Mg's own sites were tried, though in an alloy a path through another element's may be lower.", "Each energy has its own size correction, for the strain between the defect and its periodic copies, which the potential finds in a cell of 224 atoms.", "The search follows a limited number of forms and hops, and can miss a lower path.", "Fixed settings of the search for hops, unless a run says otherwise: BFGS relaxes the defect's forms to 0.015 eV/Å or for 150 steps, whichever comes first. Each hop is first relaxed halfway along, in up to 5 of the roomiest ways past the atoms in between. Only hops that may bear on a barrier, and a few more, get a band, by one of those ways. Another way gets one only if its middle lies below that band's top, so a lower way can be missed. A band starts with 5 to 9 images between its ends, and has springs of 1 eV/Å² and the improved tangent. FIRE moves it to 0.3 eV/Å or for 25 steps, and then, with its top image climbing and looser limits for the others, to 0.04 eV/Å or for 80 steps. A band that passes a resting place is split there. A top image that hasn't settled is then moved on its own, by BFGS. A hop is given up if its ends relax to other places, if over 0.12 eV/Å is left on its top image, or if an atom jumps over 2.2 Å between images. In a larger cell BFGS relaxes each form and saddle to 0.01 eV/Å or for 110 steps, with a saddle kept from moving along its unstable mode, or along its band if none is found. It counts as lost there if its fastest atom's distance to one of its 4 nearest neighbours changes by over 0.3 Å. Any band still running 120 minutes into the search is stopped, and so is any relaxation at 180 minutes.", "Fixed settings of the denser bands in PET-MAD: up to 12 hops that still have no saddle, and may decide the easiest path or the barrier that was asked for, get such bands from two starts, and keep the lower. Those have 7 to 35 images between their ends, whatever number the run has set, and springs of 5 eV/Å². FIRE moves them whole for up to 250 steps, and only then do their top images climb, by BFGS. They are given up 220 minutes into the search, and in this potential the search's other two limits on time are 180 minutes longer than usual.", "Fixed settings of DFT's correction of a hop: it takes up to 10 quasi-Newton steps, which start from the potential's force constants and move no atom over 0.2 Å. They end once the next is predicted to change the energy by under 0.02 eV, or 0.06 after the last that is allowed, and that change is added. A saddle whose first forces reach 0.15 eV/Å (rms) is also tested by a step off it, if any step is left."], "values": {"barrier_eV": 2.73, "path_crosses_the_crystal": "in the ab plane", "hops_calculated_in_DFT": [{"between": "two Mg sites", "length_Å": 3.91, "direction": "along a", "saddle_above_the_lowest_form_eV": 2.73}], "neighbours_of_the_moving_atom": {"at_the_limiting_saddle": "4 Pd at 2.38 Å", "nearest_other_atom_there": "Pd at 3.42 Å", "nearest_Pd_there_had_they_not_moved": "1.95 to 2.05 Å", "nearest_Pd_when_it_is_on_its_lattice_site": "12 at 2.76 to 2.83 Å"}, "size_correction_in_the_barrier_eV": -0.14, "by_the_learned_potential_alone": {"barrier_eV": 2.97, "energies_along_the_limiting_hop_without_size_correction_eV": [0.0, 0.36, 1.49, 2.65, 3.11, 2.66, 1.56, 0.44, 0.0], "limiting_hop_bows_by_Å": 0.0}}, "structure": {"cell": {"a": 3.907, "c": 6.91}, "sites": [["Mg", "1a", 0, 0, 0], ["Pd", "1c", 0.5, 0.5, 0], ["Pd", "4i", 0, 0.5, 0.2962], ["P", "1d", 0.5, 0.5, 0.5]], "relaxed_in": "r²SCAN", "starting_structure": "a calculated one from the Materials Project"}, "ground_state": {"method": "r²SCAN", "program": "dft", "energy_above_hull_meV_per_atom": 0, "magnetic_order": "none"}, "notes_on_the_results": {"notes": ["On the potential's vacancy and saddle, r²SCAN found forces of 0.06 eV/Å (rms), for which the change from relaxing, under 0.02 eV, was only estimated.", "Of 2 candidate hops, the potential has a finished band for each. With no correction for the cell's size, it has the limiting hop's top at 3.11 eV. The lowest hop that this calculation left to the potential is one of 5.53 Å along ⟨110⟩, with its top at 4.41 eV.", "No barrier is given for all three directions, since Mg's sites don't join up in all three directions by hops of up to 6.3 Å, the longest that the search follows.", "In the supercell the potential has 3.11 eV for the saddle that limits its own easiest path, and on the same structures, with no atom moved, a second potential, PET-OMat, has 3.24 eV."]}, "run_times": {"this_property": ["The learned potential PET-MAD, relaxations and nudged elastic bands for a vacancy's hops, then single points of the smaller cell in PET-OMat (55 atoms, at least 2 paths, minima and saddles relaxed again with 223 atoms): 67 min on 16 vCPUs (AMD EPYC).", "The learned potential PET-MAD, finite-difference Hessian to precondition DFT's steps, 2 runs (55 atoms): 44 to 53 s each on 4 vCPUs (AMD EPYC).", "r²SCAN single point, 2 runs (55 atoms, 75 k-points): 30 to 56 s each on 16 vCPUs (AMD EPYC).", "Together these used 18 vCPU-hours."]}}